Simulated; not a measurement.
{"formula": "Mn3Pt4Cu", "space_group": "Pmmm", "property": "magnetic moments under pressure", "method": {"name": "r²SCAN, from cells of slightly less and more volume with the shape and atoms relaxed, at 0 K", "program": "dft", "known_error": "In our tests of r²SCAN on three strongly magnetic metals, the net moment's fall with pressure was within 12% of the measured one in two of them, but three times too small in YFe₂, and in 29 crystals whose d ln m/d ln V was 1 or more, another meta-GGA found no magnetic order in half, and typically differed by a factor of two in the rest."}, "notes": ["r²SCAN can give V, Cr or Mn moments that are too large, or that the real metal lacks, and may then make it far too soft. In one test, on ten metals in which a third or more of the atoms were of those elements and had at least 1 μB, three bulk moduli were 24 to 43% below the measured ones, and the rest within 18%.", "The values leave out spin–orbit coupling.", "The remaining notes are on the crystal's structure and ground state.", "r²SCAN can give a metal moments that are too large, or that the real one lacks, and can choose the wrong order.", "r²SCAN's large moments on Mn made several metals' volumes over 5% too large in our tests."], "structure": {"cell": {"a": 3.662, "b": 3.965, "c": 7.934}, "sites": [["Mn", "1a", 0, 0, 0], ["Mn", "2r", 0, 0.5, 0.2551], ["Pt", "1f", 0.5, 0.5, 0], ["Pt", "1h", 0.5, 0.5, 0.5], ["Pt", "2s", 0.5, 0, 0.2509], ["Cu", "1c", 0, 0, 0.5]], "relaxed_in": "r²SCAN", "starting_structure": "a calculated one from the Alexandria database"}, "values": {"log_moment_slope_with_log_volume": 0.4, "hydrostatic_bulk_modulus_GPa": 188}, "ground_state": {"method": "r²SCAN", "program": "dft", "energy_above_hull_meV_per_atom": 0, "magnetic_order": "ferrimagnetic"}, "notes_on_the_results": {"notes": ["With 2% less and more volume (steps of 0.02 in ln V), and the shape and atoms relaxed, in the same magnetic order, the pressure changes by +3.95 and −3.56 GPa, which is a bulk modulus of 188 GPa. Each 1% of volume changes a by 0.31%, b by 0.34% and c by 0.35%.", "The integral of the spin density's size, which is 1.67 μB per atom, changes by −0.82% when squeezed and by +0.80% when stretched, so d ln m/d ln V is 0.40. The net moment changes by −0.015 and +0.016 μB per formula unit."]}, "run_times": {"this_property": ["r²SCAN relaxation in a fixed cell, 6 runs (8 atoms, 770 k-points, spin-polarised): from 21 s (2 steps) to 40 s (4 steps) on 16 vCPUs (Intel Xeon), summing to 3.1 min."]}}